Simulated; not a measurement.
{"formula": "SrCu2Al5", "space_group": "Immm", "property": "plasma frequency and Fermi velocity", "method": {"name": "r²SCAN", "program": "The DFT code and BoltzTraP2 26.3.1", "known_error": "In our tests on 28 metals, its plasma frequencies missed the measured ones by 13% in the median and were mostly too high, most of all in the magnets Fe and FeSn, at 1.7 and 2.6 times the measured."}, "notes": ["BoltzTraP2 interpolated the bands from 244 irreducible k-points. The sums over the Fermi surface are at 300 K, without spin–orbit coupling. The plasma frequency is Drude's, unscreened. All electrons are taken to have one mean free path λ, which isn't calculated. Correlations that make electrons heavier are left out."], "structure": {"cell": {"a": 4.032, "b": 7.225, "c": 9.789}, "sites": [["Sr", "2a", 0, 0, 0], ["Cu", "4j", 0.5, 0, 0.2581], ["Al", "2d", 0.5, 0, 0.5], ["Al", "8l", 0, 0.186, 0.3446]], "relaxed_in": "r²SCAN", "starting_structure": "a calculated one, made by putting other elements into a structure from the Materials Project or the Crystallography Open Database and relaxing it with the learned potential PET-OMat"}, "values": {"plasma_frequency_eV": 5.01, "rms_fermi_velocity_1e5_m_per_s": 8.21, "resistivity_times_mean_free_path_1e-16_ohm_m2": 17.2, "lowest_plasma_frequency_eV": 4.32, "highest_plasma_frequency_eV": 5.94, "resistivity_times_mean_free_path_along_best_axis_1e-16_ohm_m2": 12.8, "resistivity_times_mean_free_path_along_worst_axis_1e-16_ohm_m2": 21.3}, "ground_state": {"method": "r²SCAN", "program": "dft", "energy_above_hull_meV_per_atom": 0, "magnetic_order": "none"}, "notes_on_the_results": {"notes": ["The plasma frequency is 5.94 eV along a, 4.62 along b and 4.32 along c, with a root mean square of 5.01. On their own k-mesh, these sums have 0.25 states per eV and atom at the Fermi level.", "The resistivity times λ is 12.8 × 10⁻¹⁶ Ω m² along a, 20.2 along b and 21.3 along c, with a harmonic mean of 17.2."]}, "run_times": {"this_property": ["r²SCAN single point with band energies (8 atoms, 320 k-points, bands at 98 k-points): 18 s on 4 vCPUs (AMD EPYC).", "r²SCAN single point with band energies, 2 runs (8 atoms, 320 k-points): 12 s (bands at 244 k-points) and 14 s (bands at 320 k-points) on 16 vCPUs (AMD EPYC).", "BoltzTraP2, band interpolation and Boltzmann transport, 2 runs (8 atoms, 4 bands): 10 s (98 irreducible k-points) and 13 s (244 irreducible k-points) on 4 vCPUs (AMD EPYC).", "Together these used 9.7 vCPU-minutes."]}}